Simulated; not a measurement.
{"series": "the passivants of one O vacancy (at O216, a vacancy of O) in a stack of SiO₂ on Si(001) (model 2), by the passivant", "what_changes": "the passivant", "about": "These values are gathered from the members' own records, and the series may have further members that aren't given here. A pair of members is compared in the methods that have both. The methods disagree on it if two put it in opposite orders, each by more than any stated margin, and it's otherwise too close to tell if one is within that margin. Signs are counted likewise. A percentage is null where the mean size is within the margin. Agreement between methods doesn't show that they're right.", "quantities": [{"quantity": "the binding energy against the free atoms or radicals, in eV, with the Fermi level at mid-gap in Si", "methods_and_checks": ["Plane-wave PAW DFT, with waves that fade out about a cutoff of 510 eV and end at 561, the one k-point (¼, ¼, ¼) and 0.01 eV of Gaussian smearing. The meta-GGA r²SCAN and the screened hybrid HSE06 each relaxed all the atoms, at a fixed lattice. The learned potential PET-MAD proposed the forms. Each defect is in its lowest held charge, and a group such as OH is whole unless a note says otherwise. A layer's band edges are calculated apart, in the same functional on a k-mesh, and lined up by the potential at its inner atoms. They are the bulk material's, and lack a thin layer's confinement, though a monolayer's are those of the lone sheet. A crystal's have r²SCAN's shift from spin–orbit coupling, which nothing else has, and a glass's lie in the tails of its bands. Against 10 measured activation energies of H₂'s reaction with dangling bonds and of the H's loss, with zero-point terms, HSE06 was 0.35 eV off on average (16% of their size). That missed our marks, but beat predicting no change between like cases. The others' mean misses were: HISS 0.36 eV (17%), r²SCAN 0.39 eV (18%). At the Si and Ge of a channel, its barriers counted from H₂ in the gas were on average 0.33 eV too low (21%), and its energies to free an H atom 0.48 eV too high (18%). Some of the measured barriers count from H₂ dissolved in the oxide, which could move that first error by 0.1 eV (6%) either way. Those are all in Si, SiGe, SiC or SiO₂, and no other material's, passivant's or step's energy was checked. r²SCAN's anharmonic X–H stretches were on average 2.6% from 12 measured ones, some of them on free surfaces. That failed our check, as it did no better between like cases than predicting no change. Against 10 measured levels of dangling bonds at Si and SiC under SiO₂, HSE06 was 0.58 eV off on average (28% of the gap). That failed our check, as it did no better between like cases than predicting no change. On Si its +1/0 levels were on average 0.31 eV too low (28%), and its 0/−1 levels 0.13 eV too high (12%). On SiC those of a C adatom over a second-layer C, which may not be the measured centre, were 2.01 eV too high (62%). Against 46 measured levels of main-group defects in bulk crystals, placed in the middle of such stacks' channels, HSE06 gave a value for 43, and was 0.13 eV off on average (7% of the gap). That missed our marks, but beat predicting no change between like cases. Against 24 measured levels of transition metals placed likewise, HSE06 was 0.18 eV off on average (13% of the gap). That passed our check. Against 9 measured levels in insulators, which are less surely assigned, HSE06 gave a value for 7, and was 0.54 eV off on average (8% of the insulator's calculated gap), mostly too low. That missed our marks, but beat predicting no change between like cases. Against 36 measured valence offsets at insulators, HSE06 was 0.73 eV off on average (36% of their size), mostly too low. That missed our marks, but beat predicting no change between like cases. HSE06's isotropic hyperfine couplings were a median of 22% from 9 measured ones. That missed our marks, but beat predicting no change between like cases. For SiO₂ on Si(001) (model 2), the HSE06 barrier for holes from Si into amorphous SiO₂, as a mean over its interfaces, is 0.73 eV (16%) under the median of 4 laboratories' measurements. For SiO₂ on Si(001) (model 2), the HSE06 barrier for electrons from the valence edge of Si into amorphous SiO₂, as a mean over its interfaces, is 0.51 eV (12%) under the median of 2 laboratories' measurements. "], "members": [{"member": "2 F", "HSE06": 11.27, "HISS": 11.67, "r²SCAN": 11.67}, {"member": "2 H", "HSE06": 5.93, "HISS": 6.16, "r²SCAN": 6.05}, {"member": "NH", "HSE06": 6.77, "HISS": 7.0, "r²SCAN": 6.85}], "agreement": {"margin": 0.05, "all methods": {"on_each_member's_sign": {"agree": 3, "disagree": 0}, "on_each_pair's_order": {"agree": 3, "disagree": 0}}, "HISS against HSE06": {"on_each_member's_sign": {"agree": 3, "disagree": 0}, "on_each_pair's_order": {"agree": 3, "disagree": 0}, "mean_difference": 0.287, "mean_absolute_difference_as_percent_of_the_mean_size": 3.6, "mean_absolute_difference_in_changes_between_members_as_percent_of_their_mean_size": 3.2}, "r²SCAN against HSE06": {"on_each_member's_sign": {"agree": 3, "disagree": 0}, "on_each_pair's_order": {"agree": 3, "disagree": 0}, "mean_difference": 0.2, "mean_absolute_difference_as_percent_of_the_mean_size": 2.5, "mean_absolute_difference_in_changes_between_members_as_percent_of_their_mean_size": 6.0}}}, {"quantity": "the energy that passivation takes up, in eV, with atoms exchanged with their elements and the Fermi level at mid-gap in Si", "methods_and_checks": ["Plane-wave PAW DFT, with waves that fade out about a cutoff of 510 eV and end at 561, the one k-point (¼, ¼, ¼) and 0.01 eV of Gaussian smearing. The meta-GGA r²SCAN and the screened hybrid HSE06 each relaxed all the atoms, at a fixed lattice. The learned potential PET-MAD proposed the forms. Each defect is in its lowest held charge, and a group such as OH is whole unless a note says otherwise. A layer's band edges are calculated apart, in the same functional on a k-mesh, and lined up by the potential at its inner atoms. They are the bulk material's, and lack a thin layer's confinement, though a monolayer's are those of the lone sheet. A crystal's have r²SCAN's shift from spin–orbit coupling, which nothing else has, and a glass's lie in the tails of its bands. Against 10 measured activation energies of H₂'s reaction with dangling bonds and of the H's loss, with zero-point terms, HSE06 was 0.35 eV off on average (16% of their size). That missed our marks, but beat predicting no change between like cases. The others' mean misses were: HISS 0.36 eV (17%), r²SCAN 0.39 eV (18%). At the Si and Ge of a channel, its barriers counted from H₂ in the gas were on average 0.33 eV too low (21%), and its energies to free an H atom 0.48 eV too high (18%). Some of the measured barriers count from H₂ dissolved in the oxide, which could move that first error by 0.1 eV (6%) either way. Those are all in Si, SiGe, SiC or SiO₂, and no other material's, passivant's or step's energy was checked. r²SCAN's anharmonic X–H stretches were on average 2.6% from 12 measured ones, some of them on free surfaces. That failed our check, as it did no better between like cases than predicting no change. Against 10 measured levels of dangling bonds at Si and SiC under SiO₂, HSE06 was 0.58 eV off on average (28% of the gap). That failed our check, as it did no better between like cases than predicting no change. On Si its +1/0 levels were on average 0.31 eV too low (28%), and its 0/−1 levels 0.13 eV too high (12%). On SiC those of a C adatom over a second-layer C, which may not be the measured centre, were 2.01 eV too high (62%). Against 46 measured levels of main-group defects in bulk crystals, placed in the middle of such stacks' channels, HSE06 gave a value for 43, and was 0.13 eV off on average (7% of the gap). That missed our marks, but beat predicting no change between like cases. Against 24 measured levels of transition metals placed likewise, HSE06 was 0.18 eV off on average (13% of the gap). That passed our check. Against 9 measured levels in insulators, which are less surely assigned, HSE06 gave a value for 7, and was 0.54 eV off on average (8% of the insulator's calculated gap), mostly too low. That missed our marks, but beat predicting no change between like cases. Against 36 measured valence offsets at insulators, HSE06 was 0.73 eV off on average (36% of their size), mostly too low. That missed our marks, but beat predicting no change between like cases. HSE06's isotropic hyperfine couplings were a median of 22% from 9 measured ones. That missed our marks, but beat predicting no change between like cases. For SiO₂ on Si(001) (model 2), the HSE06 barrier for holes from Si into amorphous SiO₂, as a mean over its interfaces, is 0.73 eV (16%) under the median of 4 laboratories' measurements. For SiO₂ on Si(001) (model 2), the HSE06 barrier for electrons from the valence edge of Si into amorphous SiO₂, as a mean over its interfaces, is 0.51 eV (12%) under the median of 2 laboratories' measurements. "], "members": [{"member": "2 F", "HSE06": -9.71, "HISS": -10.37, "r²SCAN": -9.96}, {"member": "2 H", "HSE06": -1.4, "HISS": -1.64, "r²SCAN": -1.38}, {"member": "NH", "HSE06": -3.31, "HISS": -3.69, "r²SCAN": -3.39}], "agreement": {"margin": 0.05, "all methods": {"on_each_member's_sign": {"agree": 3, "disagree": 0}, "on_each_pair's_order": {"agree": 3, "disagree": 0}}, "HISS against HSE06": {"on_each_member's_sign": {"agree": 3, "disagree": 0}, "on_each_pair's_order": {"agree": 3, "disagree": 0}, "mean_difference": -0.427, "mean_absolute_difference_as_percent_of_the_mean_size": 8.9, "mean_absolute_difference_in_changes_between_members_as_percent_of_their_mean_size": 5.1}, "r²SCAN against HSE06": {"on_each_member's_sign": {"agree": 3, "disagree": 0}, "on_each_pair's_order": {"agree": 3, "disagree": 0}, "mean_difference": -0.103, "mean_absolute_difference_as_percent_of_the_mean_size": 2.4, "mean_absolute_difference_in_changes_between_members_as_percent_of_their_mean_size": 3.2}}}]}